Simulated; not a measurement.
{"formula": "Hf2Rh5Ir", "space_group": "Pbam", "property": "relaxed structure and formation energy", "method": {"name": "r²SCAN", "program": "dft", "known_error": "On alloys and other crystals with few anions or none in our tests, it missed measured formation enthalpies by 0.05 eV per atom and volumes by 1.5% on average. Its competing phases and elements may have used any of our builds. Put on one zero, their energies agreed within 0.13 meV per atom in nine of ten, but about one magnetic run in fifty ended in another state."}, "notes": ["A learned potential took the relaxation's first steps, and DFT finished it. No distortion of lower symmetry was looked for, except any that an order of spins or orbitals brings, so the crystal may be unstable against one.", "The values with spin–orbit coupling rest on a further run, with no atom moved. All the others leave it out.", "The hull is built from a list of measured and predicted phases of these elements, in the same method. Most of those were relaxed by a learned potential and then loosely by DFT, which in a few left the potential's cell as it was.", "In our tests the cohesive energies of 22 transition metals missed by 0.4 eV per atom on average, and a compound carries its elements' errors in proportion.", "The states at the Fermi level are averaged over about 0.1 eV.", "A label such as Rh1 counts that element's sites, in the structure's order.", "The formation energy is relative to hcp Hf, fcc Rh and fcc Ir.", "Our list of phases has no other structure of this formula, so none was compared."], "structure": {"cell": {"a": 5.543, "b": 11.088, "c": 3.922}, "sites": [["Hf", "4g", 0.2484, 0.1256, 0], ["Rh", "2b", 0, 0, 0.5], ["Rh", "4g", 0.2489, 0.3759, 0], ["Rh", "4h", 0.0015, 0.7489, 0.5], ["Ir", "2d", 0, 0.5, 0.5]], "relaxed_in": "r²SCAN", "before_relaxation": {"source": "a guess, made by putting other elements into another crystal's structure, and relaxing or resizing it with learned potentials", "space_group": "Pbam", "cell": {"a": 5.549, "b": 11.095, "c": 3.918}, "sites": [["Hf", "4g", 0.2483, 0.1257, 0], ["Rh", "2b", 0, 0, 0.5], ["Rh", "4g", 0.2483, 0.3761, 0], ["Rh", "4h", 0.0012, 0.7487, 0.5], ["Ir", "2d", 0, 0.5, 0.5]]}}, "values": {"formation_energy_eV_per_atom": -0.794, "energy_above_hull_meV_per_atom": 0, "cohesive_energy_eV_per_atom": 6.67, "band_gap_eV": 0.0, "states_at_fermi_level_per_eV_per_atom": 0.78, "unenhanced_sommerfeld_coefficient_mJ_per_K2_per_mol_of_atoms": 1.83, "density_g_per_cm3": 14.66, "volume_Å3_per_atom": 15.07, "magnetic_order": "none", "formation_energy_with_spin_orbit_eV_per_atom": -0.795, "band_gap_with_spin_orbit_eV": 0.0, "states_at_fermi_level_with_spin_orbit_per_eV_per_atom": 0.79, "dimensions_of_bonding": 3, "is_polar": false, "nearest_neighbours_Å": {"Hf–Rh": 2.76, "Rh–Ir": 2.76, "Rh–Rh": 2.77}, "neighbours": {"Hf": "10 Rh (2 at 2.76, 7 at 2.77 and 1 at 2.78 Å) and 2 Ir at 2.78 Å [cuboctahedron]", "Rh1": "6 Rh (4 at 2.77 and 2 at 2.78 Å), 4 Hf at 2.77 Å and 2 Ir at 2.77 Å [cuboctahedron]", "Rh2": "2 Ir at 2.76 Å, 4 Hf (3 at 2.77 and 1 at 2.78 Å) and 6 Rh (4 at 2.77 and 2 at 2.78 Å) [cuboctahedron]", "Rh3": "1 Ir at 2.76 Å, 4 Hf (2 at 2.76 and 2 at 2.77 Å) and 7 Rh (4 at 2.77 and 3 at 2.78 Å) [cuboctahedron]", "Ir": "8 Rh (6 at 2.76 and 2 at 2.77 Å) and 4 Hf at 2.78 Å [cuboctahedron]"}, "shortest_distances_of_other_pairs_Å": {"Hf–Hf": 3.91, "Ir–Ir": 3.92}, "lowest_mixture_of_other_formulas": [{"formula": "HfRh3", "space_group": "Pm-3m", "share_of_atoms": 0.5, "formation_energy_eV_per_atom": -0.779, "structure_is_from": "the Materials Project"}, {"formula": "HfRh2Ir", "space_group": "P4/mmm", "share_of_atoms": 0.5, "formation_energy_eV_per_atom": -0.804, "structure_is_from": "Alexandria"}], "energy_above_that_mixture_meV_per_atom": -2}, "notes_on_the_results": {"notes": ["The relaxed crystal is itself among the listed phases, one built by analogy with a form of Hf₂Rh₅Sb.", "No lower state came from starting with parallel spins."]}, "run_times": {"relaxation_and_ground_state": ["The learned potential PET-MAD, first guess at the structure, which DFT may not use (16 atoms): 10 s on 4 vCPUs (AMD EPYC).", "r²SCAN single point, 2 runs (16 atoms): 32 s (140 k-points, light settings) and 42 s (32 k-points, spin-polarised) on 4 vCPUs (Intel Xeon).", "r²SCAN single point, 3 runs (16 atoms): from 9 s (140 k-points, spin-polarised, light settings) to 19 s (378 k-points) on 16 vCPUs, summing to 43 s.", "r²SCAN relaxation (16 atoms, 180 k-points, 4 steps): 16 s on 16 vCPUs (Intel Xeon).", "r²SCAN single point with band energies (16 atoms, 180 k-points, bands at 179 k-points): 40 s on 16 vCPUs (Intel Xeon).", "r²SCAN single point with density of states (16 atoms, 108 k-points, 864-point k-mesh for the density of states): 24 s on 16 vCPUs (Intel Xeon).", "r²SCAN+SOC single point with density of states (16 atoms, 108 k-points, 864-point k-mesh for the density of states): 3.1 min on 16 vCPUs (Intel Xeon).", "Together these used 87 vCPU-minutes."]}}